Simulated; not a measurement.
{"formula": "Rb2Ag4S3", "space_group": "C2/m", "property": "relaxed structure and formation energy", "method": {"name": "r²SCAN", "program": "dft", "known_error": "On compounds other than oxides and halides in our tests, it missed measured formation enthalpies by 0.06 eV per atom and volumes by 1.6% on average. Its competing phases and elements may have used any of our builds. Put on one zero, their energies agreed within 0.13 meV per atom in nine of ten, but about one magnetic run in fifty ended in another state."}, "notes": ["A learned potential took the relaxation's first steps, and DFT finished it. No distortion of lower symmetry was looked for, except any that an order of spins or orbitals brings, so the crystal may be unstable against one.", "The hull is built from a list of measured and predicted phases of these elements, in the same method. Most of those were relaxed by a learned potential and then loosely by DFT, which in a few left the potential's cell as it was.", "In our tests the cohesive energies of 22 transition metals missed by 0.4 eV per atom on average, and a compound carries its elements' errors in proportion.", "A label such as Rb1 counts that element's sites, in the structure's order.", "The formation energy is relative to bcc Rb, fcc Ag and orthorhombic S₈.", "Our list of phases has no other structure of this formula, so none was compared.", "r²SCAN puts Cu's and Ag's filled d levels too high, so such a compound's gap is typically 0.6 to 1.1 eV too narrow, and can close."], "caution": "Some of these results are doubtful; see the notes after them.", "structure": {"cell": {"a": 18.093, "b": 4.3, "c": 11.851, "beta": 108.39}, "sites": [["Rb", "4i", 0.1688, 0, 0.3407], ["Rb", "4i", 0.3113, 0, 0.1581], ["Ag", "4i", 0.0841, 0, 0.5833], ["Ag", "4i", 0.0873, 0, 0.0079], ["Ag", "4i", 0.4813, 0, 0.8688], ["Ag", "4i", 0.4882, 0, 0.6258], ["S", "4i", 0.0324, 0, 0.7742], ["S", "4i", 0.347, 0, 0.8929], ["S", "4i", 0.3614, 0, 0.4596]], "relaxed_in": "r²SCAN", "before_relaxation": {"source": "a calculated one from the Materials Project", "space_group": "C2/m", "cell": {"a": 18.112, "b": 4.293, "c": 11.858, "beta": 108.34}, "sites": [["Rb", "4i", 0.1694, 0, 0.3414], ["Rb", "4i", 0.3119, 0, 0.1579], ["Ag", "4i", 0.0835, 0, 0.5832], ["Ag", "4i", 0.0875, 0, 0.0087], ["Ag", "4i", 0.4804, 0, 0.8689], ["Ag", "4i", 0.4874, 0, 0.6267], ["S", "4i", 0.0322, 0, 0.7754], ["S", "4i", 0.3463, 0, 0.8925], ["S", "4i", 0.3621, 0, 0.4588]]}}, "values": {"formation_energy_eV_per_atom": -0.603, "energy_above_hull_meV_per_atom": 1, "cohesive_energy_eV_per_atom": 3.03, "band_gap_eV": 0.44, "gap_is_direct": true, "least_direct_gap_eV": 0.44, "density_g_per_cm3": 5.3, "volume_Å3_per_atom": 24.3, "magnetic_order": "none", "dimensions_of_bonding": 3, "is_polar": false, "nearest_neighbours_Å": {"Ag–S": 2.48, "Rb–S": 3.32}, "neighbours": {"Rb1": "6 S at 3.32 to 3.46 Å [RbS₆ octahedron, angles 77 to 100°]", "Rb2": "6 S (2 at 3.40, 2 at 3.44 and 2 at 3.48 Å) [RbS₆ octahedron, angles 76 to 103°]", "Ag1 and Ag2": "3 S at 2.48 to 2.71 Å and 5 Ag at 2.90 to 3.23 Å", "Ag3": "3 S (1 at 2.53 and 2 at 2.72 Å) and 6 Ag at 2.92 to 3.07 Å", "Ag4": "4 S (1 at 2.51, 2 at 2.73 and 1 at 3.19 Å) and 6 Ag at 2.90 to 3.23 Å [AgS₄ tetrahedron, uneven bonds, angles 96 to 121°]", "S1": "6 Ag at 2.63 to 2.73 Å and 3 Rb (2 at 3.44 and 1 at 3.46 Å)", "S2": "3 Ag (1 at 2.53 and 2 at 2.56 Å) and 5 Rb (1 at 3.40, 2 at 3.45 and 2 at 3.48 Å) [SAg₃Rb₅ square antiprism]", "S3": "4 Ag (2 at 2.48, 1 at 2.51 and 1 at 3.19 Å) and 4 Rb (1 at 3.32, 2 at 3.37 and 1 at 3.40 Å)"}, "shortest_distances_of_other_pairs_Å": {"Rb–Ag": 3.66, "Rb–Rb": 3.85}, "lowest_mixture_of_other_formulas": [{"formula": "RbAgS", "space_group": "Pnma", "share_of_atoms": 0.5, "formation_energy_eV_per_atom": -0.806, "structure_is_from": "Alexandria"}, {"formula": "RbAg5S3", "space_group": "P-62c", "share_of_atoms": 0.5, "formation_energy_eV_per_atom": -0.402, "structure_is_from": "the Materials Project"}], "energy_above_that_mixture_meV_per_atom": 1}, "notes_on_the_results": {"notes": ["With a gap as narrow as this crystal's, r²SCAN can put the wrong valley lowest, as it does in Ge.", "Through its 3 to 4 S, each Ag shares edges with 0 to 4 Ag, and corners with 7 to 10 Ag (Ag–S–Ag 68 to 145°). That count leaves out Rb.", "The relaxed crystal is itself among the listed phases, one from the Materials Project, and the Materials Project or the COD lists a sample in its space group.", "No moments survive from a start with parallel spins.", "The band gap is direct, at Γ."]}, "run_times": {"relaxation_and_ground_state": ["r²SCAN single point (18 atoms, 24 k-points, spin-polarised): 19 s on 4 vCPUs (AMD EPYC).", "r²SCAN single point, 2 runs (18 atoms, 120 k-points): 13 to 16 s each on 16 vCPUs (AMD EPYC).", "r²SCAN relaxation (18 atoms, 60 k-points, 4 steps): 12 s on 16 vCPUs (AMD EPYC).", "r²SCAN single point with band energies, 2 runs (18 atoms, 60 k-points): 11 s (bands at 5 k-points) and 19 s (bands at 111 k-points) on 16 vCPUs (AMD EPYC).", "Together these used 20 vCPU-minutes."]}}